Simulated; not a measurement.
{"formula": "MgSe", "space_group": "P6_3/m", "property": "electric field gradients and quadrupole couplings", "method": {"name": "r²SCAN+rVV10", "program": "dft", "known_error": "In our tests on 74 crystals, 83 quadrupole couplings of various elements lay typically 10% from the measured ones, and within 25% four times in five, though small ones can be far off."}, "notes": ["The gradients are for atoms at rest. Vzz is the tensor's principal value of largest size. A coupling is the size of eQVzz/h, for the isotope's tabulated quadrupole moment Q (Stone, IAEA, INDC(NDS)-0833, 2021).", "The remaining notes are on the crystal's structure and ground state.", "The gap in r²SCAN+rVV10 is typically 20 to 30% too narrow, by our tests."], "structure": {"cell": {"a": 10.06, "c": 4.294}, "sites": [["Mg", "6h", 0.0701, 0.417, 0.25], ["Se", "6h", 0.0892, 0.6856, 0.25]], "relaxed_in": "r²SCAN+rVV10", "starting_structure": "a calculated one from the Alexandria database"}, "values": {"sites": {"Mg": {"Vzz_1e21_V_per_m2": 0.76, "asymmetry": 0.62, "Vzz_axis": "at right angles to c", "isotope": "25Mg", "quadrupole_coupling_size_MHz": 3.67, "highest_NQR_line_MHz": 1.03}, "Se": {"Vzz_1e21_V_per_m2": -3.32, "asymmetry": 0.55}}}, "ground_state": {"method": "r²SCAN+rVV10", "program": "dft", "energy_above_hull_meV_per_atom": 120, "magnetic_order": "none"}, "notes_on_the_results": {"notes": ["The remaining notes are on the crystal's structure and ground state.", "The crystal lies 120 meV per atom above another structure of this formula, a measured one (COD 9008673) in space group Fm-3m."]}, "run_times": {"this_property": ["r²SCAN+rVV10 single point with electric field gradients (12 atoms, 144 k-points): 24 s on 4 vCPUs (AMD EPYC)."]}}